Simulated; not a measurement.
{"formula": "SrSbS2F", "space_group": "P-1", "property": "point defect", "of": {"defect": "Sr on Sb's site", "site": ["Sb", "2i", 0.2735, 0.5975, 0.6318]}, "method": {"name": "HSE06 supercell at one k-point, with the atoms held where r²SCAN+rVV10 left them after a search in PBEsol, and corrected for its size", "program": "VASP 6.6.1, with our DFT code for the band gap and the permittivities, and pydefect 0.10.1 for the correction"}, "notes": ["Charges from +1 to −1 were calculated, in a supercell of 80 atoms whose images lie 11.7 Å apart. There, at one mean-value k-point, away from Γ, VASP relaxed eleven defect structures with PBEsol, and then, with r²SCAN+rVV10, the best at each charge that the defect held. A relaxation stops, often at its first step in the second functional, once it is predicted to gain under 4 meV more in the first or 8 meV in the second, and that gain is counted. One that runs out of steps may have up to 50 meV left. The size correction (after Kumagai and Oba) uses a static permittivity of 10.0 to 14.3 by axis. Of two sites it is on the one that is lowest at a charge of −1, by 0.07 eV in PBEsol. Its other charges were started only there, and on another site its levels may differ.", "VASP then ran HSE06 on three of the defect's structures and on the perfect cell, with the atoms held. Those are the states that were stable in r²SCAN or might become so, and the hybrid hasn't tested any other charge. The valence-band top is the perfect cell's highest level, moved by r²SCAN's step from its k-point to the true top, and the gap of 2.1 eV is HSE06's by our DFT code. These values leave out spin–orbit coupling, which hardly changes the ground state's gap.", "This Sr has no valence electron left to give once the defect's charge is −1, so at +1 the further holes are on the host's atoms. Only the nearest neighbours are listed, so longer bonds may be left out.", "The remaining notes are on the crystal's structure and ground state.", "The gap in r²SCAN+rVV10 is typically 20 to 30% too narrow, by our tests."], "values": {"host_band_gap_eV": 2.06, "stable_charges": [1, -1], "transition_levels": [{"charges": "+1/-1", "above_valence_band_eV": 1.43, "below_conduction_band_eV": 0.63}]}, "structure": {"cell": {"a": 5.785, "b": 5.857, "c": 13.34, "alpha": 85.58, "beta": 86.12, "gamma": 89.84}, "sites": [["Sr", "2i", 0.2318, 0.4792, 0.106], ["Sr", "2i", 0.2682, 0.0162, 0.8939], ["Sb", "2i", 0.2295, 0.9635, 0.3688], ["Sb", "2i", 0.2735, 0.5975, 0.6318], ["S", "2i", 0.1599, 0.3813, 0.3772], ["S", "2i", 0.2186, 0.9615, 0.1909], ["S", "2i", 0.2809, 0.5278, 0.8093], ["S", "2i", 0.335, 0.0203, 0.6291], ["F", "2i", 0.0001, 0.2489, 0.9993], ["F", "2i", 0.5, 0.2516, 0.9992]], "relaxed_in": "r²SCAN+rVV10", "starting_structure": "a calculated one from the Open Quantum Materials Database"}, "ground_state": {"method": "r²SCAN+rVV10", "program": "our DFT code", "energy_above_hull_meV_per_atom": 0, "magnetic_order": "none"}, "notes_on_the_results": {"notes": ["As the Fermi level rises through the gap, the defect's charge goes from +1 to −1. (+1/−1) lies 1.43 eV above the valence-band top and 0.63 eV below the conduction-band bottom. It takes more than one electron at once (negative U), and there the charge 0 lies 0.46 eV higher.", "Counting from the valence-band top, the study from r²SCAN+rVV10's energies, in the same gap, has (+1/−1) at 1.26 eV.", "At a charge of −1, it has 6 S at 2.77 to 3.29 Å, where Sb had 4 S at 2.38 to 3.27 Å, and lies 0.5 Å off the site. At a charge of +1, it has 6 S at 2.91 to 3.46 Å, where Sb had 4 S at 2.38 to 3.27 Å, and lies 1.1 Å off the site, and 2 S atoms have moved 0.7 to 0.9 Å off their sites, and two S have formed a bond of 2.10 Å."], "on_the_method": {"known_error": "This sort of defect wasn't checked systematically, but donors' levels deeper than 0.1 eV were 0.3 eV from measured ones on average, and anion vacancies' 0.5 eV."}}, "run_times": {"this_property": ["Our DFT code, r²SCAN single point (20 atoms, 24 k-points): 19 s on 4 vCPUs (AMD EPYC).", "Our DFT code, r²SCAN single point (20 atoms, 100 k-points): 16 s on 16 vCPUs (AMD EPYC).", "Our DFT code, r²SCAN single point with band energies, 3 runs (20 atoms, 24 k-points): from 8 s (bands at 15 k-points) to 13 s (bands at 70 k-points) on 16 vCPUs (AMD EPYC), summing to 33 s.", "Our DFT code, HSE06 single point with band energies (20 atoms, 24 k-points, bands at 3 k-points): 2.0 min on 32 vCPUs (Intel Xeon).", "Our DFT code, r²SCAN single point with band energies (20 atoms, 50 k-points, bands at 4 k-points): 13 s on 16 vCPUs (Intel Xeon).", "Our DFT code, r²SCAN DFPT Γ-point phonons, permittivity and Born charges with their ground state (20 atoms, 36 k-points, further k-points of its own for the field's response): 4.0 min on 16 vCPUs (Intel Xeon).", "pydefect, finite-size charge corrections, 12 runs: 2 to 4 s each on 4 vCPUs, summing to 26 s.", "Its runs, timed or not, include those on the perfect crystal, and the semilocal search for the defect's structures."]}}